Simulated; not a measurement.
{"formula": "ZrCoAs", "space_group": "Pnma", "property": "barrier to an atom's migration", "of": {"atom": "As", "mechanism": "interstitial", "path": "the easiest that leads in all three directions"}, "method": {"name": "r²SCAN in a supercell, on paths from nudged elastic bands in the learned potential PET-OMat", "program": "The DFT code, with UPET 0.3.1 and ASE 3.30 for the paths", "known_error": ""}, "notes": ["The barrier is the least energy, above the lowest form of one isolated interstitial, at which the hops that were found join into one network in three directions. The energy to make the interstitial, its binding to other defects, and zero-point motion are left out.", "The potential's own figures and the hops' lengths come from structures that the learned potential PET-OMat relaxed and DFT didn't. The potential was trained on PBE.", "PET-OMat takes no spins as input, and learned mostly from parallel ones.", "The search follows a limited number of forms and hops, and can miss a lower path.", "Fixed settings of the search for hops, unless a run says otherwise: BFGS relaxes the defect's forms to 0.015 eV/Å or for 150 steps, whichever comes first. Each hop is first relaxed halfway along, in up to 5 of the roomiest ways past the atoms in between. Only hops that may bear on a barrier, and a few more, get a band, by one of those ways. Another way gets one only if its middle lies below that band's top, so a lower way can be missed. A band starts with 5 to 9 images between its ends, and has springs of 1 eV/Å² and the improved tangent. FIRE moves it to 0.3 eV/Å or for 25 steps, and then, with its top image climbing and looser limits for the others, to 0.04 eV/Å or for 80 steps. A band that passes a resting place is split there. A top image that hasn't settled is then moved on its own, by BFGS. A hop is given up if its ends relax to other places, if over 0.12 eV/Å is left on its top image, or if an atom jumps over 2.2 Å between images. In a larger cell BFGS relaxes each form and saddle to 0.01 eV/Å or for 110 steps, with a saddle kept from moving along its unstable mode, or along its band if none is found. It counts as lost there if its fastest atom's distance to one of its 4 nearest neighbours changes by over 0.3 Å. Any band still running 120 minutes into the search is stopped, and so is any relaxation at 180 minutes.", "Fixed settings of the denser bands in PET-OMat: up to 12 hops that still have no saddle, and may decide the easiest path or the barrier that was asked for, get such bands from two starts, and keep the lower. Those have 7 to 35 images between their ends, whatever number the run has set, and springs of 5 eV/Å². FIRE moves them whole for up to 250 steps, and only then do their top images climb, by BFGS. They are given up 220 minutes into the search, and in this potential the search's other two limits on time are 180 minutes longer than usual.", "Fixed settings of DFT's correction of a hop: it takes up to 10 quasi-Newton steps, which start from the potential's force constants and move no atom over 0.2 Å. They end once the next is predicted to change the energy by under 0.02 eV, or 0.06 after the last that is allowed, and that change is added. A saddle whose first forces reach 0.15 eV/Å (rms) is also tested by a step off it, if any step is left.", "The remaining notes are on the crystal's structure and ground state.", "r²SCAN puts the magnetic metals Cr, Fe and Co too low in energy beside many of their compounds, so one that has been made can seem unstable, most of all where that element is among its competing phases."], "caution": "Some of these results are doubtful; see the notes after them.", "values": {"barrier_in_all_three_directions_eV": 1.38, "hops_calculated_in_DFT": [{"between": "form A and form B", "atoms_move_by_Å": [2.19, 1.28], "saddle_above_the_lowest_form_eV": 1.05}, {"between": "form B and form B", "atoms_move_by_Å": [2.13, 1.0, 1.0], "saddle_above_the_lowest_form_eV": 1.38}, {"between": "form A and form A", "atoms_move_by_Å": [2.8, 1.64], "saddle_above_the_lowest_form_eV": 1.44}], "energy_above_the_lowest_form_eV": {"form A": 0.0, "form B": 0.07}, "neighbours_of_the_atom_that_moves_farthest": {"at_the_limiting_saddle": "2 Co at 2.12 Å, 2 As at 2.41 Å and 2 Zr at 2.54 Å", "nearest_other_atom_there": "Co at 3.06 Å", "nearest_Co_there_had_they_not_moved": "1.39 Å"}, "by_the_learned_potential_alone": {"barrier_in_all_three_directions_without_size_correction_eV": 1.12, "energies_along_the_limiting_hop_without_size_correction_eV": [0.12, 0.41, 0.83, 1.12, 0.8, 0.41, 0.13], "limiting_hop_bows_by_Å": 0.0}}, "structure": {"cell": {"a": 6.517, "b": 3.842, "c": 7.223}, "sites": [["Zr", "4c", 0.0158, 0.25, 0.1891], ["Co", "4c", 0.137, 0.25, 0.5628], ["As", "4c", 0.271, 0.25, 0.888]], "relaxed_in": "r²SCAN", "starting_structure": "a calculated one from the Materials Cloud three-dimensional crystals database, as copied in the data set Massive Atomic Diversity"}, "ground_state": {"method": "r²SCAN", "program": "dft", "energy_above_hull_meV_per_atom": 35, "magnetic_order": "antiferromagnetic", "kind_of_order_is_decided_in_this_method": false}, "notes_on_the_results": {"notes": ["Those differ slightly, which adds to the error of any difference between the runs, and can by itself fail a check.", "The supercell has 48 atoms and repeats every 9.7 Å, with the crystal's lattice held. The interstitial is neutral, since the crystal comes out as a metal. If the real one has a gap, its interstitial may be charged, and have another barrier.", "As the potential relaxes it in this supercell, without DFT, the interstitial can rest in several forms. Form A is at (0.20, 0.75, 0.16), with 1 Co at 2.11 Å, 1 As at 2.37 Å and 5 Zr at 2.55 to 2.82 Å. Form B, which is 0.12 eV higher, is a pair of As atoms 2.27 Å apart, in place of one on a site of As.", "The path also needs 1 other kind of hop, with a lower saddle, which this calculation left to the potential.", "The barrier isn't corrected for the strain between the defect and its periodic copies, which is often worth 0.1 eV. The potential's correction, from a cell of 288 atoms (16.8 Å), wasn't applied, since its energies shift there against each other by up to 0.31 eV, which is more than strain would explain, so the cell's size may matter more than usual. With the larger cell's energies, the potential's own barrier would go from 1.12 to 0.95 eV. No elastic band was run there, and its forms and saddles were only relaxed again, so one of them may have turned into another.", "The supercell's net moment is 0.8 μB with the interstitial at rest, and 1.2 at the saddle. Each was started from one pattern of spins, and other states of the spins or orbitals, which weren't searched, could shift the barrier.", "On the potential's interstitial and saddle, r²SCAN found forces of 0.20 eV/Å (rms). Relaxing them in r²SCAN moved atoms by up to 0.13 Å. That took 2 steps for the interstitial and 1 step for the saddle.", "Of 11 candidate hops, the potential has a finished band for 10. The search dropped 1 of the 11 beforehand, for lying over about 5 eV halfway or for sliding to another resting place. With no correction for the cell's size, it has the limiting hop's top at 1.12 eV. The lowest hop that this calculation left to the potential is one from form A to form B, in which 2 atoms move together, by 1.58 and 1.28 Å, with its top at 0.69 eV.", "The easiest path, which crosses the crystal along a, takes 1.05 eV, by a calculation that rests partly on structures which only the potential relaxed.", "In the supercell the potential has 0.89 eV for the saddle that limits its own easiest path, and on the same structures, with no atom moved, a second potential, MACE-MPA-0, has 0.85 eV.", "The remaining notes are on the crystal's structure and ground state.", "The crystal lies 35 meV per atom above another structure of this formula, one built by analogy with a form of ZrIrAs, in space group F-43m.", "The magnetic order is undecided, since the lowest states are too close to rank with confidence. DFT often gives a metal weak moments that the real one lacks, so this one's may not be real.", "The ground state's bands, in r²SCAN, touch or overlap only slightly, and that functional can close a real gap."]}, "run_times": {"this_property": ["The learned potential PET-OMat, relaxations and nudged elastic bands for an interstitial's hops, then single points of the smaller cell in MACE-MPA-0 (49 atoms, at least 10 paths, minima and saddles relaxed again with 289 atoms): 54 min on 16 vCPUs (AMD EPYC).", "The learned potential PET-OMat, finite-difference Hessian to precondition DFT's steps, 5 runs (49 atoms): 18 to 32 s each on 4 vCPUs, summing to 2.2 min.", "r²SCAN single point, 6 runs (49 atoms, 72 k-points, spin-polarised): 4.6 to 12 min each on 16 vCPUs (AMD EPYC), summing to 47 min.", "r²SCAN single point, with its SCF unconverged, 9 runs (49 atoms, 72 k-points, spin-polarised): 38 to 82 min each on 16 vCPUs, summing to 10 h.", "r²SCAN single point, 9 runs (49 atoms, 72 k-points, spin-polarised): 30 min to 3.2 h each on 32 vCPUs, summing to 17 h.", "r²SCAN single point, 2 runs (49 atoms, 72 k-points, spin-polarised): 36 to 41 min each on 16 vCPUs (AMD EPYC).", "Together these used 761 vCPU-hours."]}}